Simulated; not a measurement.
{"formula": "La3Te4", "space_group": "I-43d", "property": "electron–phonon coupling and superconductivity", "method": {"name": "Harmonic phonons and their coupling to the electrons by linear response in PBEsol, with spin–orbit coupling, and then the isotropic Eliashberg equations, with an assumed μ* of 0.13, the conventional value (arXiv:cond-mat/9604124), which we take at the phonons' root mean square energy", "program": "dft", "known_error": "In our tests on 11 heavy superconductors it gave 0.4 to 3.4 times the measured transition temperatures, and typically 0.8 times."}, "notes": ["The mesh of phonons stands for a supercell 16 Å wide. The electrons' smearing of 0.4 eV, with which the phonons were calculated, can hide a weak charge-density wave. For the sums over the Fermi surface, the phonons and their coupling were interpolated onto a much denser mesh.", "Spin fluctuations are left out, and if they are strong here they would lower the transition, or remove it.", "Our own script gets the gap at 0 K, which is Δ and not 2Δ, from the isotropic transition by Mitrović's fit, the coherence length from that gap, and the penetration depth from λ and the plasma energy, as means over directions for a crystal without defects.", "It's in PBEsol since we don't run r²SCAN's linear response with spin–orbit coupling."], "caution": "Some of these results are doubtful; see the notes after them.", "structure": {"cell": {"a": 9.657}, "sites": [["La", "12a", 0.375, 0, 0.25], ["Te", "16c", 0.0755, 0.0755, 0.0755]], "relaxed_in": "r²SCAN+rVV10", "starting_structure": "a measured one from the Crystallography Open Database"}, "values": {"electron_phonon_coupling_lambda": 0.65, "lambda_by_the_element_that_moves": {"La": 0.31, "Te": 0.34}, "three_lowest_branches_share_of_lambda_percent": 8, "most_strongly_coupled_share_of_the_zone_that_gives_half_of_lambda_percent": 46, "superconducting_temperature_K": 2.3, "superconducting_temperature_at_other_mu_star_K": {"0.10": 3.3, "0.16": 1.6}, "superconducting_temperature_anisotropic_K": 2.5, "superconducting_temperature_by_mcmillans_formula_K": 2.5, "superconducting_temperature_by_allen_and_dynes_formula_K": 2.6, "superconducting_gap_meV": 0.36, "gap_spread_percent": 20, "london_penetration_depth_nm": 120, "coherence_length_nm": 82, "sommerfeld_coefficient_with_phonon_enhancement_mJ_per_K2_per_mol_of_formula_units": 26, "states_of_both_spins_at_fermi_level_per_eV_per_atom": 0.95, "plasma_energy_eV": 2.1, "root_mean_square_fermi_speed_1e6_m_per_s": 0.23, "coupling_weighted_logarithmic_mean_phonon_energy_meV": 10, "coupling_weighted_root_mean_square_phonon_energy_meV": 11, "lambda_times_mean_square_phonon_energy_meV2": 79, "phonon_energy_below_which_half_of_lambda_lies_meV": 10, "highest_phonon_energy_meV": 17}, "measured": ["Measured: superconducting temperature 5.3 K (Th3P4 type)."], "ground_state": {"method": "r²SCAN+rVV10", "program": "dft", "energy_above_hull_meV_per_atom": 1, "magnetic_order": "none"}, "notes_on_the_results": {"notes": ["The values aren't for the structure given, but for the one to which it relaxes again in PBEsol without dispersion forces or spin–orbit coupling, where its volume is 4.1% smaller.", "The density of states is averaged over much less than 0.1 eV, and a mean over that range differs from it.", "The anisotropic transition temperature is from equations that let the gap vary over the Fermi surface, and follow the density of states away from the Fermi level. At a quarter of that temperature, the middle 90% of the states at the Fermi level have gaps of 0.34 to 0.41 meV, a spread of 20% of their mean.", "With an eighth of the points on the mesh for the Fermi surface, λ comes out 1% lower, and the transition within 0.1 K. The full mesh's density of states is within 3% of the converged one. The phonons' own mesh wasn't refined."]}, "run_times": {"this_property": ["PBEsol single point, 2 runs (14 atoms): 12 s (3×3×3 k-mesh) and 23 s (6×6×6 k-mesh) on 4 vCPUs (AMD EPYC).", "PBEsol relaxation (14 atoms, 5×5×5 k-mesh, 5 steps): 30 s on 4 vCPUs (AMD EPYC).", "PBEsol+SOC DFPT electron–phonon coupling with its ground state, Boltzmann resistivity and Eliashberg equations (14 atoms, 4×4×4 k-mesh, 2×2×2 q-mesh, 10×10×10 fine k- and q-mesh): 58 min on 60 vCPUs (Intel Xeon).", "Together these used 58 vCPU-hours."]}}